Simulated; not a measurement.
{"formula": "NiIn", "space_group": "Pm-3m", "property": "surface energy and work function", "of": {"face": "(1 1 1)", "termination": "half a plane of Ni, with In at 0.90 Å beneath it as cut"}, "method": {"name": "r²SCAN on a slab", "program": "dft", "known_error": "In our r²SCAN tests, work functions were 0.2 eV too low on average and up to 0.7 (37 faces of 16 crystals), and five elements' mean surface energies within 21% of measurement; compounds' are untested."}, "notes": ["The slab has no spin, so any moment that Ni would take up at the face is left out.", "The surface stress is rough: in our test on one face of a metal, it went from 0.8 to 1.9 N/m with the mesh and the thickness.", "The cut leaves half of one plane on each side, and a face that ends in a whole plane can have very different values.", "The cut breaks 35.7 Ni–In (2.70 Å), 17.9 In–In (3.11 Å) and 17.9 Ni–Ni (3.11 Å) bonds per nm², for the two new faces together.", "The slab is bare and stoichiometric. A learned potential (PET-OMat) chose its cut and starting positions, from which r²SCAN relaxed it. A reconstruction may have been missed, and no other thickness was tried.", "The remaining notes are on the crystal's structure and ground state.", "A real form can lie above another if it is made at high pressure or temperature. DFT can also misrank two forms, as r²SCAN puts rutile above anatase, and hcp Co above bcc."], "caution": "The crystal's structure or ground state is in some doubt; see the notes after the results.", "structure": {"cell": {"a": 3.114}, "sites": [["Ni", "1a", 0, 0, 0], ["In", "1b", 0.5, 0.5, 0.5]], "relaxed_in": "r²SCAN", "starting_structure": "a calculated one from the Materials Project", "slab": {"atoms": 36, "thickness_A": 16.2, "surface_cell": {"a": 4.4, "b": 7.63, "gamma": 90.0}}}, "values": {"surface_energy_J_per_m2": 1.2, "work_function_eV": 4.46, "tensile_surface_stress_averaged_over_directions_N_per_m": 3.0, "outer_atoms_move_out_from_slab_middle_A": {"Ni": -0.44}}, "ground_state": {"method": "r²SCAN", "program": "dft", "energy_above_hull_meV_per_atom": 106, "magnetic_order": "none"}, "notes_on_the_results": {"notes": ["Another cut of this face gives 1.31 J/m², as the mean of its two sides.", "The remaining notes are on the crystal's structure and ground state.", "The crystal lies 106 meV per atom above another structure of this formula, one from the Materials Project in space group P6/mmm."]}, "run_times": {"this_property": ["The learned potential PET-OMat, first guess at the structure, which DFT may not use (2 atoms): 7 s on 4 vCPUs (AMD EPYC).", "The learned potential PET-OMat, screening and relaxations of candidate slabs, 3 runs (at most 112 atoms): from 19 s (1 face) to 56 s (7 faces) on 16 vCPUs (AMD EPYC), summing to 95 s.", "r²SCAN relaxation in a fixed cell, 5 runs (cell with vacuum): from 15 s (14 atoms, 108 k-points, 4 steps) to 51 s (36 atoms, 45 k-points, 5 steps) on 16 vCPUs, summing to 2.1 min.", "r²SCAN single point, 5 runs (cell with vacuum): from 18 s (14 atoms, 234 k-points) to 64 s (36 atoms, 104 k-points) on 16 vCPUs (AMD EPYC), summing to 2.5 min.", "r²SCAN single point, 5 runs: from 16 s (4 atoms, 3,549 k-points) to 95 s (4 atoms, 3,848 k-points) on 4 vCPUs (Intel Xeon), summing to 3.3 min.", "Together these used 1.9 vCPU-hours.", "These runs were for 5 cuts of its faces together."]}}